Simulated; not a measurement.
{"formula": "AgBiF4", "space_group": "P4/mmm", "property": "point defect", "of": {"defect": "S on F's site"}, "method": {"name": "r²SCAN supercell at one k-point, searched from several starting structures in PBEsol, corrected for its size, and set against HSE06's band edges", "program": "VASP 6.6.1, with our DFT code for the band edges and the permittivity, our DFT code for the search for higher spins, and pydefect 0.10.1 for the correction", "known_error": "Twenty-four acceptors' levels were 0.26 eV from measured ones on average, and mostly too deep; formation energies were 0.5 eV off for Schottky and Frenkel pairs, nearly all in halides, and a like calculation of neutral oxygen vacancies was 0.8 eV off."}, "notes": ["Charges from +1 to −1 were calculated, in a supercell of 48 atoms whose images lie 9.8 Å apart. There, at one mean-value k-point, away from Γ, VASP relaxed eight defect structures with PBEsol, and then, with r²SCAN, the best at each charge that the defect held. A relaxation stops, often at its first step in the second functional, once it is predicted to gain under 4 meV more in the first or 8 meV in the second, and that gain is counted. One that runs out of steps may have up to 50 meV left. The size correction (after Kumagai and Oba) uses a static permittivity of 9 to 75 by axis.", "F₂ is taken as no richer than at 1000 K and 1 bar, and all else is at 0 K.", "The remaining notes are on the crystal's structure and ground state.", "r²SCAN puts Cu's and Ag's filled d levels too high, so such a compound's gap is typically 1 to 2 eV too narrow, and can close.", "With spin–orbit coupling a gap in r²SCAN is usually too narrow, so it needn't be nearer the real one than the gap without."], "caution": "Some of these results are doubtful; see the notes after them.", "structure": {"cell": {"a": 3.957, "c": 5.816}, "sites": [["Ag", "1a", 0, 0, 0], ["Bi", "1d", 0.5, 0.5, 0.5], ["F", "4i", 0, 0.5, 0.2734]], "relaxed_in": "r²SCAN", "starting_structure": "a calculated one, made by putting other elements into a structure from the Materials Project or the Crystallography Open Database and relaxing it with the learned potential PET-OMat"}, "values": {"host_band_gap_eV": 3.81, "stable_charges": null, "transition_levels": [{"charges": "+1/0", "above_valence_band_eV": null, "below_conduction_band_eV": null}, {"charges": "0/-1", "above_valence_band_eV": 1.86, "below_conduction_band_eV": 1.95}], "formation_energy_with_fermi_level_at_valence_band_top_eV": {"+1": null, "0": 3.28, "-1": 5.13}, "formation_energy_with_fermi_level_in_mid_gap_eV": 3.23, "growth_for_these_energies": {"favours_the_defect": "most", "chemical_potentials_from_elements_at_0_K_eV": {"S": -1.34, "F": -2.01}, "in_equilibrium_with": ["the phases into which the crystal would decompose, in its place", "solid AgF from our own calculations", "solid Ag₅F₄ from our own calculations", "solid SF₆ from the Materials Project"]}, "unpaired_electrons": {"+1": null, "0": 1, "-1": 0}, "capture_of_a_carrier": {"charge_before": 0, "captures": "electron", "zero_phonon_line_eV": 1.95, "relaxation_energy_eV": 1.07, "mean_phonon_energy_meV": 34, "huang_rhys_factor": 31.2, "classical_barrier_to_nonradiative_capture_eV": 0.18, "emission_peak_if_radiative_eV": 0.89, "emission_width_at_300_K_eV": 0.59}}, "ground_state": {"method": "r²SCAN", "program": "our DFT code", "energy_above_hull_meV_per_atom": 19, "magnetic_order": "none"}, "notes_on_the_results": {"notes": ["Aligned by the mean electrostatic potential, HSE06's valence-band top lies 1.08 eV below r²SCAN's, and its conduction-band bottom 0.45 eV above r²SCAN's, whose gap is 2.28 eV with the supercell's settings. These values leave out spin–orbit coupling, which narrows the ground state's gap by 0.49 eV. Unless it is said below, a deep level stays put while those edges move, so its depth changes by that edge's shift.", "At a charge of −1, it has 2 Ag at 2.39 Å and 2 Bi at 2.62 Å, where F had 2 Bi at 2.38 Å, 2 Ag at 2.54 Å and 5 F at 2.64 to 2.80 Å (of which 5 F are now 3.01 to 3.05 Å away), and lies 0.4 Å off the site. At a charge of 0, with one unpaired electron and 80% of the atoms' spin on two Ag and one S, it has 2 Ag at 2.33 to 2.37 Å, 2 Bi at 2.75 Å and 2 F at 2.98 Å, where F had 2 Bi at 2.38 Å, 2 Ag at 2.54 Å and 5 F at 2.64 to 2.80 Å (of which 3 F are now 3.05 to 3.10 Å away), and lies 0.6 Å off the site. At a charge of +1, it has 2 Ag at 2.32 Å and 2 F at 2.96 Å, where F had 2 Bi at 2.38 Å, 2 Ag at 2.54 Å and 5 F at 2.64 to 2.80 Å (of which 2 Bi are now 2.85 Å away and 3 F are now 3.03 to 3.17 Å away), and lies 0.7 Å off the site, and one F atom has moved 0.7 Å off its site.", "These energies put the crystal 19 meV per atom above its competing phases of other formulas, which is within the functional's error, so it is taken as level with them, which narrows the chemical potentials' range or fixes them.", "Where a closed shell's last filled and first empty orbitals lay close in energy and were at least partly localised, our DFT code relaxed it in r²SCAN both without spin and as a triplet. For the charge of +1, where they lay 0.22 eV apart, the triplet was then relaxed in VASP too, and there it lies 0.02 eV higher than the closed shell. So the spin at +1 is unsure in r²SCAN. No state with opposed spins and no net moment was sought.", "At a charge of 0 the defect can capture an electron from the conduction-band bottom, which frees 1.95 eV. The atoms then move, by 7.5 amu^½ Å in mass-weighted distance, and give 1.07 eV to phonons, so the emission peaks at 0.89 eV. Of that relaxation, 0.58 eV is the correction for the cell's size, mostly for the ions' polarisation beyond it. The motion and its forces are only those within the cell. By the forces that set off that motion, the phonons' mean energy is 34 meV, and so the Huang–Rhys factor is 31. That makes the band 0.45 eV wide at half its height in the cold, and 0.59 eV at 300 K. The two states' parabolas cross 0.18 eV up, which is the classical barrier to capture without light. Any error in HSE06's gap passes into these energies. Stiff modes rule the phonons' mean energy, so the Huang–Rhys factor is a lower bound. In our tests in GaN, this method's emission peaks were 0.15 to 0.9 eV too low.", "This method gives each carrier all of its band edge's move from r²SCAN to HSE06, or none of it, though a carrier may really take a part. Carriers that several atoms near the defect share are given none, which may leave the calculated state too low at a charge of +1 and 0. So the energy at a charge of +1 turns on that, and isn't settled. That leaves the list of stable charges and the level (+1/0) unsettled.", "These numbers aren't settled, and are only for information. Counted from the valence-band top, the runs put the level (+1/0) at 1.21 eV.", "By this method, the last hole at a charge of +1 is bound hardly more deeply, if at all, than one that traps itself in the perfect crystal, which gains 1.46 eV with its self-interaction avoided. So it may belong or pass to the host, and that charge may not be stable. Only the nearest neighbours are listed, so longer bonds may be left out. In such a compound of Bi, HSE06's gap may be too wide as well as too narrow, and the levels' depths err with it. The edges' error also passes into the formation energies of charged states, and of those with a shallow or localised carrier.", "With two or more holes, this defect may have a lower structure than the search found, since the atoms around it can then bond or move in more ways than were tried. So the values that this is likeliest to change aren't given, and the others are for the structures that were found."]}, "run_times": {"this_property": ["Our DFT code, r²SCAN single point, 2 runs (6 atoms): 4 s (96 k-points) and 6 s (392 k-points) on 4 vCPUs (AMD EPYC).", "Our DFT code, HSE06 single point with band energies (6 atoms, 108 k-points, bands at 2 k-points): 16 s on 16 vCPUs (Intel Xeon).", "Our DFT code, r²SCAN single point with band energies (6 atoms, 216 k-points, bands at 4 k-points): 4 s on 4 vCPUs (AMD EPYC).", "Our DFT code, r²SCAN DFPT Γ-point phonons, permittivity and Born charges with their ground state (6 atoms, 150 k-points, further k-points of its own for the field's response): 51 s on 4 vCPUs (Intel Xeon).", "pydefect, finite-size charge corrections, 20 runs: 2 to 4 s each on 4 vCPUs, summing to 58 s.", "Our DFT code, r²SCAN relaxation of a supercell's atoms, to compare its spins, 2 runs (48 atoms, 1 k-point): 2.5 min (3 steps) and 5.4 min (spin-polarised, 6 steps) on 4 vCPUs (Intel Xeon).", "Its runs, timed or not, include those on the perfect crystal, and any on an element, but not those behind its hull of competing phases."]}}